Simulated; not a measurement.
{"formula": "La2ZnAl", "space_group": "P4/mmm", "property": "plasma frequency and Fermi velocity", "method": {"name": "r²SCAN", "program": "The DFT code and BoltzTraP2 26.3.1", "known_error": "In our tests on 28 metals, its plasma frequencies missed the measured ones by 13% in the median and were mostly too high, most of all in the magnets Fe and FeSn, at 1.7 and 2.6 times the measured."}, "notes": ["BoltzTraP2 interpolated the bands from 192 irreducible k-points. The sums over the Fermi surface are at 300 K, without spin–orbit coupling. The plasma frequency is Drude's, unscreened. All electrons are taken to have one mean free path λ, which isn't calculated. Correlations that make electrons heavier are left out."], "values": {"plasma_frequency_eV": 3.5, "rms_fermi_velocity_1e5_m_per_s": 3.59, "resistivity_times_mean_free_path_1e-16_ohm_m2": 17.0, "lowest_plasma_frequency_eV": 3.3, "highest_plasma_frequency_eV": 3.87, "resistivity_times_mean_free_path_along_best_axis_1e-16_ohm_m2": 16.8, "resistivity_times_mean_free_path_along_worst_axis_1e-16_ohm_m2": 17.1}, "structure": {"cell": {"a": 3.742, "c": 7.75}, "sites": [["La", "2g", 0, 0, 0.2466], ["Zn", "1c", 0.5, 0.5, 0], ["Al", "1d", 0.5, 0.5, 0.5]], "relaxed_in": "r²SCAN", "starting_structure": "a calculated one from the Materials Project"}, "ground_state": {"method": "r²SCAN", "program": "dft", "energy_above_hull_meV_per_atom": 43, "magnetic_order": "none"}, "notes_on_the_results": {"notes": ["The plasma frequency is 3.30 eV in the ab plane and 3.87 along c, with a root mean square of 3.50. On their own k-mesh, these sums have 0.98 states per eV and atom at the Fermi level.", "The resistivity times λ is 17.1 × 10⁻¹⁶ Ω m² in the ab plane and 16.8 along c, with a harmonic mean of 17.0."]}, "run_times": {"this_property": ["r²SCAN single point with band energies, 3 runs (4 atoms, 432 k-points): from 13 s (bands at 75 k-points) to 18 s (bands at 320 k-points) on 4 vCPUs (AMD EPYC), summing to 47 s.", "BoltzTraP2, band interpolation and Boltzmann transport, 2 runs (4 atoms, 5 bands): 7 s (192 irreducible k-points) and 8 s (75 irreducible k-points) on 4 vCPUs (Intel Xeon).", "Together these used 4.1 vCPU-minutes."]}}